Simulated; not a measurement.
{"formula": "KAgBiCl5", "space_group": "C2/c", "property": "band gap", "method": {"name": "HSE06, without phonons or spin–orbit coupling, but for the values that name the coupling", "program": "dft", "known_error": "In our tests on 56 compounds of Tl, Pb or Bi, HSE06 without spin–orbit coupling missed the measured gap by 0.5 eV on average, and was usually too wide."}, "notes": ["HSE06's band edges were sought on its k-mesh, at points where the ground state's bands lie at or near their edges, and where its own levels pointed to a narrower gap. So a place that symmetry doesn't fix is usually taken from those bands, and is only rough.", "The change that spin–orbit coupling makes to the gap is from HSE06 made self-consistent with it.", "In our tests on 16 gaps under 4 eV, HSE06 with the coupling was 0.2 eV narrower than measured on average, and it can be 1 eV narrower in an ionic crystal.", "Coordinates of k are in the reciprocal axes of the conventional cell."], "values": {"band_gap_eV": 3.89, "gap_type": "indirect, but nearly direct", "valence_top_at": "near k = (0.59, 0, −0.22)", "conduction_bottom_at": "near k = (0.61, 0.05, 0)", "least_direct_gap_eV": 3.92, "least_direct_gap_at": "near k = (0.55, 0, −0.02)", "band_gap_with_spin_orbit_eV": 2.96, "least_direct_gap_with_spin_orbit_eV": 2.99}, "structure": {"cell": {"a": 8.41, "b": 12.193, "c": 9.644, "beta": 107.45}, "sites": [["K", "4e", 0, 0.3692, 0.25], ["Ag", "4e", 0, 0.6707, 0.25], ["Bi", "4a", 0, 0, 0], ["Cl", "4e", 0, 0.1047, 0.25], ["Cl", "8f", 0.1339, 0.1916, 0.6177], ["Cl", "8f", 0.1817, 0.4341, 0.9706]], "relaxed_in": "r²SCAN+rVV10", "starting_structure": "a calculated one from the Alexandria database"}, "ground_state": {"method": "r²SCAN+rVV10", "program": "dft", "energy_above_hull_meV_per_atom": 54, "band_gap_eV": 3.16, "band_gap_with_spin_orbit_eV": 2.25, "magnetic_order": "none"}, "notes_on_the_results": {"notes": ["At their nearest, the two edges' k-points lie 0.15 Å⁻¹ apart."]}, "run_times": {"this_property": ["HSE06 single point with band energies, 2 runs (16 atoms): 28 s (8 k-points, bands at 3 k-points) and 37 s (12 k-points, bands at 7 k-points) on 16 vCPUs (Intel Xeon).", "HSE06+SOC single point with band energies (16 atoms, 8 k-points, bands at 3 k-points): 2.4 min on 32 vCPUs (Intel Xeon).", "Together these used 94 vCPU-minutes."]}}